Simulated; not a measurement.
{"material": "amorphous SiO₂/largely crystalline HfO₂ with an oxide layer of 75% Lu and 25% Zr", "family": "dipole layers between amorphous silica and largely crystalline hafnia", "design": {"dopant": "Lu", "codopant": "Zr", "share": 25}, "added_cations_1e14_per_cm2": {"Lu": 5.44, "Zr": 1.81}, "method": "Learned potentials made this structure. NEP89 quenched the two films, and PET-MAD relaxed them, and then, with every mass set to 25 u, melted the middle of the stack at 5000 K, held it at 3200 K for 4.5 ps, cooled it to 1400 K in 9 ps and then to 100 K, and relaxed it. r²SCAN at 500 eV (PAW, Γ point, dipole correction) then relaxed it for up to 12 steps, towards 0.12 eV/Å. Atoms tagged 0 stayed where the potentials put them, and those tagged 2 moved as one body. The undoped stacks' and crystalline oxides' values were calculated beforehand in the DFT code, with the same PAW files. A threshold shift is the vacuum step of a blank, which is the same stack with a layer of HfO₂, less this stack's.", "check_against_measurements": "This method missed its check: for six elements, differences between mean shifts were 0.32 V off, where 0.25 was allowed and predicting no change gives 0.44. That supports a large change's direction, and not its size. The other quantities are unchecked. No measured shift was compared for Lu. No measured shift was compared for Zr.", "limits": "There is no silicon channel, gate metal or fixed charge, and the layer was put at the interface by hand. The potentials have no explicit long-range electrostatics. PET-MAD's energies favour large dipoles more than r²SCAN's do, so it probably exaggerates differences between layers. The slab's free faces can set its gap. The melt's height is fixed by an assumed volume for each oxide, which the added thickness mostly repeats.", "note": "This is one small glass. Its step scatters from glass to glass by 0.6 to 1.2 V, depending on the layer, so only the mean of many is a prediction. A state's shares are as the DFT code divides it among the atoms, and another division would give other shares.", "zero_of_the_shifts": "The blank only adds HfO₂ to HfO₂, which should shift nothing, yet its vacuum step lies 0.26 ± 0.05 V from that of the stack with no layer, for an unknown cause. So the zero of these shifts is unsure by about that much, and those from the blank were mostly more negative than the measured ones. This layer's mean shift is negative from the blank and positive from the stack with no layer, so the calculation doesn't show which way it moves a threshold.", "threshold_shift_of_all_cells_V": {"mean": -0.255, "standard_error": 0.071, "cells": 127, "mean_from_the_stack_with_no_layer": 0.009}, "r2SCAN": {"vacuum_step_hafnia_less_silica_eV": -1.553, "slab_gap_eV": 3.511, "highest_filled_state_shares": {"Si": 0.03, "O": 0.89, "Hf": 0.0, "Zr": 0.0, "Lu": 0.07}, "lowest_empty_state_shares": {"Si": 0.0, "O": 0.41, "Hf": 0.59, "Zr": 0.0, "Lu": 0.0}, "threshold_shift_V": 0.025, "largest_force_left_eV_per_angstrom": 0.114, "dopants": {"Lu": {"effective_coordination_number": 4.65, "oxygen_bond_angstrom": 2.168, "share_of_its_oxygens_on_Si": 0.58, "share_of_its_oxygens_on_Hf": 0.46}, "Zr": {"effective_coordination_number": 5.14, "oxygen_bond_angstrom": 2.065, "share_of_its_oxygens_on_Si": 0.64, "share_of_its_oxygens_on_Hf": 0.27}}, "Si_O_Si_bridges": 38, "oxygens_on_one_Si": 20, "O_O_bonds": 0}, "structure_from_the_learned_potentials": {"cell_angstrom": [10.5, 10.5, 29.0], "elements": "Si O O O O O O O O O Si O Si O O Si Si Si O O O O Si O O O O O Si O O Si O O O Si Si O O O O O O O O Si O Si O O Si Si Si O Si Si Si Si O O Si O O Si O O O Si O O Si O O O Hf Hf Hf O O Hf Hf O O O O Hf O O O Hf O O Hf O O O Hf O O Hf Hf Hf O Hf O O O O Hf O Hf O O O Hf Hf O O O O Hf O Hf O Hf O O O O Hf O O O O O O O Hf O O O O Hf Hf Zr O O O Lu O Lu Lu O Zr Lu Lu O O O O Lu O O O O", "tags": "101111111000101100001001001001001111110001001000101111111000110011000111211211111111222211121212121221211221222221112122212122121222112111211222111111111111111111111", "positions_angstrom": [[3.497, 4.454, 15.21], [1.604, 3.578, 8.581], [6.784, 2.982, 13.197], [8.716, 4.589, 12.294], [7.81, 4.818, 14.747], [9.098, 1.349, 9.825], [4.839, 7.626, 13.446], [5.398, 10.122, 10.612], [5.737, 10.222, 13.762], [5.848, 6.997, 8.944], [1.526, 3.075, 7.048], [8.261, 9.441, 5.316], [6.138, 8.565, 13.485], [1.726, 1.472, 6.982], [10.016, 7.022, 11.891], [7.334, 4.508, 13.168], [8.939, 3.014, 5.963], [4.393, 4.19, 6.99], [9.164, 0.213, 7.44], [5.529, 4.785, 5.931], [3.106, 7.555, 8.348], [5.599, 0.946, 6.145], [9.341, 0.075, 5.822], [6.85, 8.48, 12.0], [7.541, 5.536, 7.501], [2.897, 3.779, 6.384], [5.03, 3.387, 11.213], [0.413, 10.182, 5.56], [8.28, 0.438, 8.76], [0.556, 5.518, 9.915], [4.138, 5.215, 8.222], [7.196, 8.347, 5.949], [0.319, 4.19, 13.55], [7.733, 0.365, 11.814], [3.329, 1.748, 12.515], [9.306, 0.887, 11.385], [2.021, 8.558, 9.027], [3.648, 1.483, 9.898], [1.435, 9.415, 7.8], [3.192, 10.084, 5.912], [8.231, 4.339, 5.259], [10.45, 10.352, 11.637], [5.116, 2.912, 7.685], [6.744, 0.899, 8.475], [8.658, 6.786, 9.522], [7.1, 5.345, 5.941], [7.702, 2.66, 6.986], [7.386, 6.855, 8.445], [2.842, 9.498, 10.094], [7.171, 6.848, 5.261], [9.977, 3.532, 12.386], [4.242, 6.593, 9.048], [10.26, 10.195, 15.062], [3.408, 5.759, 16.243], [4.112, 10.459, 9.684], [10.122, 6.798, 10.287], [6.911, 9.687, 10.951], [1.708, 10.411, 6.544], [7.702, 8.119, 7.478], [9.097, 1.572, 5.171], [3.692, 2.543, 11.162], [3.837, 6.56, 10.571], [4.488, 10.1, 8.141], [6.295, 1.896, 7.283], [7.904, 9.582, 9.671], [1.176, 0.499, 15.076], [5.653, 8.899, 5.966], [4.717, 10.113, 6.532], [10.487, 3.394, 6.474], [9.276, 2.047, 12.565], [1.244, 4.065, 10.069], [2.607, 3.83, 10.921], [4.607, 5.92, 23.829], [0.884, 5.985, 20.166], [4.566, 6.599, 17.711], [6.046, 9.423, 22.302], [10.374, 9.617, 18.608], [2.756, 2.618, 18.406], [6.44, 7.562, 17.829], [6.839, 0.586, 19.557], [2.253, 7.539, 19.718], [8.962, 8.116, 18.686], [6.408, 9.272, 20.194], [6.283, 2.451, 20.14], [2.166, 5.922, 23.778], [0.796, 2.422, 22.297], [9.858, 9.421, 23.829], [4.931, 0.672, 22.011], [0.738, 4.578, 17.982], [1.74, 1.89, 16.631], [8.807, 0.422, 19.032], [10.18, 7.672, 22.014], [7.31, 7.484, 19.676], [4.932, 7.671, 22.015], [3.269, 5.79, 19.127], [10.182, 4.172, 22.013], [4.591, 9.887, 17.472], [2.166, 2.422, 23.77], [3.656, 0.62, 16.265], [8.712, 4.17, 23.406], [6.049, 2.421, 22.307], [6.712, 3.882, 16.17], [9.858, 5.921, 23.829], [6.987, 4.253, 19.429], [7.183, 8.193, 14.64], [4.932, 4.17, 22.015], [2.207, 0.669, 21.815], [10.378, 2.21, 16.823], [0.797, 5.922, 22.303], [2.166, 9.425, 23.775], [3.459, 4.169, 23.403], [7.417, 2.424, 23.785], [7.46, 4.167, 21.822], [6.529, 10.492, 17.617], [1.923, 4.177, 19.464], [10.14, 6.171, 18.165], [7.459, 0.677, 21.822], [8.479, 5.65, 19.26], [7.458, 7.671, 21.821], [4.607, 9.421, 23.826], [3.46, 0.67, 23.4], [7.729, 3.169, 17.873], [6.046, 5.92, 22.305], [4.21, 8.198, 16.277], [3.461, 7.67, 23.404], [7.416, 9.425, 23.775], [1.203, 9.458, 20.191], [2.209, 4.173, 21.816], [3.858, 8.285, 18.781], [8.711, 7.671, 23.405], [9.86, 2.42, 23.826], [10.18, 0.671, 22.011], [0.96, 7.784, 18.186], [6.935, 1.972, 15.656], [4.607, 2.419, 23.829], [1.484, 0.278, 18.064], [10.144, 8.881, 14.18], [2.444, 0.952, 19.672], [7.417, 5.922, 23.778], [1.371, 6.94, 13.964], [9.441, 6.518, 16.317], [2.209, 7.671, 21.82], [0.796, 9.422, 22.301], [8.712, 0.671, 23.405], [7.259, 1.212, 13.8], [3.43, 5.289, 13.824], [0.72, 8.013, 9.874], [2.686, 9.127, 13.585], [8.562, 1.35, 16.954], [5.845, 4.901, 17.785], [0.9, 8.664, 12.461], [8.083, 8.133, 16.456], [4.322, 0.427, 19.211], [3.21, 7.358, 14.567], [9.988, 6.086, 13.989], [3.426, 0.452, 14.098], [6.062, 5.967, 20.177], [9.736, 9.745, 16.628], [8.931, 0.628, 14.798], [0.146, 3.244, 10.935], [4.497, 5.25, 11.982], [4.958, 3.812, 15.368], [6.394, 5.627, 12.627], [2.416, 3.313, 15.446], [1.111, 2.435, 20.251]]}, "structure_after_r2SCAN": {"cell_angstrom": [10.5, 10.5, 29.0], "elements": "Si O O O O O O O O O Si O Si O O Si Si Si O O O O Si O O O O O Si O O Si O O O Si Si O O O O O O O O Si O Si O O Si Si Si O Si Si Si Si O O Si O O Si O O O Si O O Si O O O Hf Hf Hf O O Hf Hf O O O O Hf O O O Hf O O Hf O O O Hf O O Hf Hf Hf O Hf O O O O Hf O Hf O O O Hf Hf O O O O Hf O Hf O Hf O O O O Hf O O O O O O O Hf O O O O Hf Hf Zr O O O Lu O Lu Lu O Zr Lu Lu O O O O Lu O O O O", "tags": "101111111000101100001001001001001111110001001000101111111000110011000111211211111111222211121212121221211221222221112122212122121222112111211222111111111111111111111", "positions_angstrom": [[3.528, 4.423, 15.094], [1.604, 3.578, 8.581], [6.809, 2.955, 13.098], [8.734, 4.509, 12.113], [7.87, 4.813, 14.585], [9.084, 1.362, 9.821], [4.853, 7.568, 13.42], [5.4, 10.145, 10.609], [5.721, 10.2, 13.696], [5.848, 6.997, 8.944], [1.526, 3.075, 7.048], [8.261, 9.441, 5.316], [6.121, 8.544, 13.436], [1.726, 1.472, 6.982], [10.009, 7.009, 11.873], [7.371, 4.478, 13.01], [8.939, 3.014, 5.963], [4.393, 4.19, 6.99], [9.164, 0.213, 7.44], [5.529, 4.785, 5.931], [3.12, 7.566, 8.304], [5.599, 0.946, 6.145], [9.341, 0.075, 5.822], [6.835, 8.46, 11.957], [7.541, 5.536, 7.501], [2.897, 3.779, 6.384], [5.075, 3.389, 11.13], [0.413, 10.182, 5.56], [8.28, 0.438, 8.76], [0.526, 5.461, 9.951], [4.138, 5.215, 8.222], [7.196, 8.347, 5.949], [0.257, 4.189, 13.563], [7.763, 0.324, 11.806], [3.404, 1.73, 12.447], [9.325, 0.871, 11.364], [2.032, 8.547, 9.01], [3.64, 1.486, 9.845], [1.435, 9.415, 7.8], [3.192, 10.084, 5.912], [8.231, 4.339, 5.259], [10.489, 10.349, 11.567], [5.116, 2.912, 7.685], [6.744, 0.899, 8.475], [8.665, 6.782, 9.509], [7.1, 5.345, 5.941], [7.702, 2.66, 6.986], [7.386, 6.855, 8.445], [2.844, 9.487, 10.082], [7.171, 6.848, 5.261], [9.998, 3.493, 12.365], [4.242, 6.604, 9.022], [10.259, 10.182, 14.981], [3.4, 5.678, 16.175], [4.11, 10.46, 9.674], [10.118, 6.764, 10.277], [6.909, 9.679, 10.928], [1.708, 10.411, 6.544], [7.702, 8.119, 7.478], [9.097, 1.572, 5.171], [3.739, 2.544, 11.101], [3.804, 6.588, 10.538], [4.488, 10.1, 8.141], [6.295, 1.896, 7.283], [7.906, 9.573, 9.653], [1.196, 0.447, 14.99], [5.653, 8.899, 5.966], [4.717, 10.113, 6.532], [10.487, 3.394, 6.474], [9.297, 2.006, 12.564], [1.269, 4.034, 10.078], [2.657, 3.839, 10.897], [4.589, 5.886, 23.725], [0.848, 5.96, 20.072], [4.537, 6.536, 17.644], [6.028, 9.389, 22.199], [10.386, 9.612, 18.516], [2.767, 2.596, 18.316], [6.398, 7.557, 17.76], [6.841, 0.551, 19.456], [2.223, 7.51, 19.619], [8.951, 8.131, 18.658], [6.392, 9.252, 20.104], [6.288, 2.421, 20.028], [2.148, 5.888, 23.674], [0.778, 2.388, 22.193], [9.84, 9.387, 23.725], [4.913, 0.638, 21.907], [0.701, 4.602, 17.862], [1.797, 1.811, 16.528], [8.81, 0.422, 18.943], [10.162, 7.638, 21.911], [7.286, 7.454, 19.595], [4.914, 7.636, 21.912], [3.229, 5.743, 19.037], [10.164, 4.138, 21.909], [4.623, 9.814, 17.389], [2.148, 2.388, 23.667], [3.714, 0.544, 16.18], [8.694, 4.136, 23.302], [6.031, 2.387, 22.204], [6.766, 3.922, 16.035], [9.84, 5.887, 23.725], [6.975, 4.228, 19.309], [7.168, 8.206, 14.6], [4.913, 4.136, 21.911], [2.189, 0.635, 21.712], [10.455, 2.169, 16.772], [0.779, 5.888, 22.199], [2.148, 9.391, 23.672], [3.441, 4.135, 23.3], [7.398, 2.39, 23.681], [7.441, 4.133, 21.718], [6.592, 10.396, 17.498], [1.866, 4.148, 19.335], [10.09, 6.183, 18.09], [7.441, 0.643, 21.718], [8.454, 5.649, 19.208], [7.44, 7.637, 21.717], [4.588, 9.386, 23.723], [3.442, 0.636, 23.297], [7.792, 3.225, 17.763], [6.028, 5.886, 22.201], [4.176, 8.127, 16.22], [3.442, 7.636, 23.301], [7.398, 9.391, 23.672], [1.196, 9.427, 20.1], [2.191, 4.139, 21.713], [3.837, 8.241, 18.715], [8.693, 7.637, 23.301], [9.842, 2.386, 23.722], [10.162, 0.637, 21.907], [0.935, 7.767, 18.09], [6.952, 2.002, 15.594], [4.589, 2.385, 23.726], [1.548, 0.22, 17.975], [10.104, 8.901, 14.067], [2.474, 0.936, 19.571], [7.398, 5.888, 23.674], [1.311, 6.947, 14.049], [9.325, 6.558, 16.282], [2.191, 7.637, 21.717], [0.778, 9.388, 22.197], [8.694, 0.637, 23.302], [7.27, 1.208, 13.747], [3.371, 5.285, 13.732], [0.745, 7.958, 9.856], [2.713, 9.071, 13.476], [8.598, 1.384, 16.897], [5.85, 4.881, 17.662], [0.904, 8.645, 12.389], [8.02, 8.244, 16.434], [4.359, 0.405, 19.092], [3.187, 7.322, 14.52], [9.923, 6.109, 13.985], [3.461, 0.4, 14.002], [6.025, 5.934, 20.069], [9.776, 9.735, 16.555], [8.938, 0.638, 14.769], [0.241, 3.149, 10.963], [4.506, 5.255, 11.919], [5.051, 3.912, 15.168], [6.44, 5.611, 12.489], [2.546, 3.191, 15.323], [1.096, 2.395, 20.141]]}, "run_times": ["melt and quench of 2 cells with the learned potential PET-MAD, 64 runs (165 atoms): 2,137 to 4,841 s each on 4 vCPUs (AMD EPYC, Intel Xeon).", "r²SCAN relaxation, 127 runs (165 atoms): 140 to 736 s each on 16 vCPUs (AMD EPYC, Intel Xeon).", "HSE06 single point, 4 runs (165 atoms): 404 to 910 s each on 16 vCPUs (AMD EPYC, Intel Xeon)."]}